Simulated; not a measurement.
{"formula": "DyPd2Si", "space_group": "Pnma", "property": "optical response and colour of a metal", "method": {"name": "r²SCAN", "program": "our DFT code", "known_error": "In our tests on 21 metals, its reflectance near 633 nm missed the measured one by 4 percentage points in the median, but by 19 to 28 in copper, TiN and AuAl₂, and in an earlier test by 38 in VN."}, "notes": ["The spectrum is that of independent particles, without local fields or spin–orbit coupling. The free electrons' damping isn't calculated, but taken as 0.1 eV. The transitions between bands are smeared by 0.1 eV, and their lifetimes, which would smooth peaks and dips, are left out.", "A reflectance is a flat surface's at normal incidence, and the colour is that of its mirror reflection in daylight. They and ε are means over polarisations. The film is free-standing and has that mean ε, and the sunlight is AM1.5G. The sphere is far smaller than the wavelength, and a value for a range is a mean over photon energy.", "The 4f electrons of Dy are held in the core, so every transition from or to them is missing.", "The lowest plasmon is taken as the first energy at which ε₁ rises through zero with an ε₂ under 2, or under 5 if that zero is sharp. The strongest peak of energy loss can lie far higher. Over 8 eV ε₁ often grazes zero, so the plasmon can be many eV wide, and another zero could have counted. Its energy hasn't been tested against measurement.", "The remaining notes are on the crystal's structure and ground state.", "Dy is calculated as trivalent, with its 4f electrons held in the core, so their moment and levels are left out. Its PAW file is pslibrary's, regenerated with an added f projector that was set by agreement with VASP."], "values": {"unscreened_plasma_energy_of_free_electrons_eV": 2.46, "least_unscreened_plasma_energy_over_polarisations_eV": 1.93, "polarisation_of_plasmon_and_onset": "along b", "lowest_plasmon_eV": 15.45, "interband_onset_eV": null, "reflectance_percent": {"450 nm": 46, "550 nm": 53, "633 nm": 54, "650 nm": 53}, "permittivity_at_633_nm": {"ε1": 2.5, "ε2": 23}, "interband_ε2": {"0.5 eV": 49, "0.75 eV": 35, "1 eV": 28, "1.25 eV": 27, "1.5 eV": 27, "2 eV": 23, "3 eV": 11, "5 eV": 7.3}, "colour_CIELAB": {"L*": 78, "a*": -1, "b*": 6, "C*": 6}, "sunlight_absorbed_by_an_opaque_piece_percent": 46, "daylight_through_a_10_nm_film_percent": 24, "width_of_hyperbolic_range_eV": 0.0, "absorption_of_a_small_sphere_in_water_um2_per_um3": {"400 to 700 nm": 17, "700 to 1350 nm": 4.9}, "mean_interband_ε2_from_800_to_2500_nm": 32}, "structure": {"cell": {"a": 7.306, "b": 6.921, "c": 5.509}, "sites": [["Dy", "4c", 0.0289, 0.25, 0.1434], ["Pd", "8d", 0.1773, 0.0517, 0.5932], ["Si", "4c", 0.3771, 0.25, 0.8563]], "relaxed_in": "r²SCAN", "starting_structure": "a calculated one from the Materials Project"}, "ground_state": {"method": "r²SCAN", "program": "our DFT code", "energy_above_hull_meV_per_atom": 0, "magnetic_order_without_4f_moments": "none"}, "notes_on_the_results": {"notes": ["The free electrons' plasma energy is 2.46 eV (2.4 along a, 3.0 along b and 1.9 along c). The plasmon is given for light polarised along b, where the crystal conducts best. That polarisation's ε₁ first rises through zero at 0.74 eV, but with an ε₂ of 42 that is too damped to count as a plasmon. The lowest zero that is sharp, or has little loss, is the plasmon at 15.45 eV.", "For light polarised along b, the ε₂ of the transitions between bands is already over 1 at 0.3 eV, the lowest energy that is looked at, so no onset is given. A clear window, in which it stays under 1 just above the plasmon, is looked for only where the plasmon lies under 5 eV.", "At 633 nm, depending on the polarisation, it reflects 60% along a, 50% along b and 50% along c, a contrast of 10 points.", "The absorption of a small sphere of it in water has no strong, clear peak between 0.5 and 5 eV, but rises to 54 μm² per μm³ by 5 eV. The sphere's plasmon needs ε₁ near −3.5 and a small ε₂.", "From 5.42 eV to 6.93 eV, ε₁ is negative for one polarisation and positive for another, and that is the widest of several such stretches. But to count as hyperbolic it has to be larger in size than ε₂ in both, and no such range is 0.05 eV wide. Within that stretch it comes nearest at 5.70 eV, where ε is −1.4 + 7.0i along a, 1.1 + 5.3i along b and 0.56 + 6.9i along c."]}, "run_times": {"this_property": ["Our DFT code, r²SCAN single point with independent-particle optics (16 atoms, 240 k-points, 142 empty bands): 53 min on 16 vCPUs (AMD EPYC)."]}}